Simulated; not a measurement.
{"formula": "MgHfWO6", "space_group": "P4_2nm", "property": "lattice thermal conductivity", "of": {"temperature_K": 300}, "method": {"name": "the phonons' Boltzmann equation with three-phonon, four-phonon and isotope scattering, and wave-like tunnelling between branches, on forces from r²SCAN", "program": "The DFT code, phono3py 4.13 and FourPhonon 1.3, with our own scripts for the force constants", "known_error": "In our test of r²SCAN near 300 K on 44 crystals that are bonded in three dimensions, it lay typically 13% above single crystals' measured values and 50% above polycrystals', and one in ten was off by a factor of 2."}, "notes": ["The crystal is taken as perfectly ordered, and any mixing of its elements on one kind of site, as in a solid solution, would usually lower the conductivity, and greatly if their masses differ widely.", "The conductivity is a mean over directions, for the perfect lattice as it is at 0 K, whether or not that survives to this temperature.", "The force constants were fitted to the forces in 78 randomly displaced supercells, with Born charges found by perturbation theory with r²SCAN.", "The strongest bonds set the cubic forces' share, which says little of a loosely held atom.", "The carriers' medians are weighted by the heat that each mode carries, and that of the free path needn't be the product of the other two. These medians follow whichever modes still carry the heat, so more scattering can raise them.", "Branches are counted from the lowest at each wavevector.", "The phonons' mesh has 405 wavevectors, and a listed mode's share of the heat is that of all its equivalent wavevectors together. The modes nearest Γ also stand for the longer waves that the mesh misses, so their shares, and those of the lowest frequencies, depend on the mesh.", "Tunnelling between branches is in the conductivity, and is left out of the shares of the heat and of the medians.", "Wavevectors q are in the reciprocal axes of the conventional cell.", "The values leave out spin–orbit coupling.", "The remaining notes are on the crystal's structure and ground state.", "The gap in r²SCAN is typically 20 to 30% too narrow, by our tests."], "values": {"conductivity_W_per_m_K": 6.1, "conductivity_by_axis_W_per_m_K": {"a": 6.3, "b": 6.3, "c": 5.5}, "isotopically_pure_conductivity_W_per_m_K": 6.1, "conductivity_in_100_nm_grains_W_per_m_K": 4.0, "conductivity_by_axis_within_one_100_nm_grain_W_per_m_K": {"a": 4.4, "b": 4.4, "c": 3.3}, "frequency_below_which_heat_is_carried_in_100_nm_grains_cm-1": {"50%": 78, "90%": 238}, "percent_of_heat_by_the_lowest_three_branches_in_100_nm_grains": 44, "lattice_thermal_diffusivity_mm2_per_s": 2.3, "isochoric_heat_capacity_MJ_per_m3_K": 2.69, "heat_carriers": {"median_free_path_nm": 35, "median_speed_km_per_s": 2.9, "median_lifetime_ps": 8.3, "percent_of_heat_capacity_that_carries_half_the_heat": 0.63}, "frequency_below_which_heat_is_carried_cm-1": {"50%": 65, "90%": 186}, "percent_of_heat_by_frequency_cm-1": {"0 to 50": 36, "50 to 100": 41, "100 to 150": 10, "150 to 200": 4, "200 to 250": 3, "250 to 300": 2, "over 300": 4}, "percent_of_heat_by_branch": {"1": 24, "2": 15, "3": 18, "4": 8, "5": 17, "6": 2, "7 to 54": 16}, "modes_that_carry_the_most_heat": [{"branch": 1, "at": "q = (1/9, 0, 0)", "equivalent_wavevectors": 4, "frequency_cm-1": 26, "speed_km_per_s": 3.2, "lifetime_ps": 100, "percent_of_heat": 7.2}, {"branch": 5, "at": "q = (1/9, 0, 1/5)", "equivalent_wavevectors": 8, "frequency_cm-1": 65, "speed_km_per_s": 5.7, "lifetime_ps": 15, "percent_of_heat": 5.4}, {"branch": 3, "at": "q = (0, 0, 1/5)", "equivalent_wavevectors": 2, "frequency_cm-1": 51, "speed_km_per_s": 6.8, "lifetime_ps": 28, "percent_of_heat": 4.0}, {"branch": 3, "at": "q = (1/9, 0, 0)", "equivalent_wavevectors": 4, "frequency_cm-1": 43, "speed_km_per_s": 5.2, "lifetime_ps": 21, "percent_of_heat": 3.7}, {"branch": 1, "at": "q = (1/9, 0, 1/5)", "equivalent_wavevectors": 8, "frequency_cm-1": 36, "speed_km_per_s": 3.0, "lifetime_ps": 35, "percent_of_heat": 3.6}, {"branch": 1, "at": "q = (1/9, 1/9, 0)", "equivalent_wavevectors": 4, "frequency_cm-1": 26, "speed_km_per_s": 2.2, "lifetime_ps": 120, "percent_of_heat": 3.3}, {"branch": 1, "at": "q = (0, 0, 1/5)", "equivalent_wavevectors": 2, "frequency_cm-1": 24, "speed_km_per_s": 3.0, "lifetime_ps": 110, "percent_of_heat": 2.9}, {"branch": 2, "at": "q = (0, 0, 1/5)", "equivalent_wavevectors": 2, "frequency_cm-1": 24, "speed_km_per_s": 3.0, "lifetime_ps": 110, "percent_of_heat": 2.9}], "heat_capacity_weighted_anharmonic_linewidth_percent_of_frequency": 2.6, "cubic_forces_at_classical_thermal_displacements_percent_of_harmonic": 14, "four_phonon_percent_of_heat_carrying_phonons_scattering": 9, "tunnelling_percent_of_conductivity": 8}, "structure": {"cell": {"a": 4.739, "c": 9.233}, "sites": [["Mg", "2a", 0, 0, 0], ["Hf", "2a", 0, 0, 0.3316], ["W", "2a", 0, 0, 0.6671], ["O", "4c", 0.1904, 0.1904, 0.5132], ["O", "4c", 0.1922, 0.1922, 0.8213], ["O", "4c", 0.2121, 0.2121, 0.17]], "relaxed_in": "r²SCAN", "starting_structure": "a calculated one from the Alexandria database"}, "ground_state": {"method": "r²SCAN", "program": "dft", "energy_above_hull_meV_per_atom": 66, "magnetic_order": "none"}, "notes_on_the_results": {"notes": ["The conductivity would be 10% higher without four-phonon scattering, and unchanged in the relaxation-time approximation.", "Our own correction for the longest sound waves, which phono3py's mesh samples poorly, gives 16% of the conductivity.", "The grains' walls are taken to scatter every phonon. The conductivity in grains includes 0.49 W/(m K) of tunnelling, which was calculated again with the walls' scattering added to the modes' widths. The values by axis within one grain include tunnelling.", "Tunnelling isn't calculated again for the mean values without four-phonon scattering and with one isotope of each element, but is held at 0.49 W/(m K).", "By the fitted force constants, the lowest optical mode at Γ is 51 cm⁻¹, moving the atoms mostly perpendicular to c, with 59% of its kinetic energy on Hf and 39% on W; and the lowest mode of the waves that double the cell, at Z, is 44 cm⁻¹, moving the atoms mostly perpendicular to c, with 54% of its kinetic energy on Hf and 37% on W. A mode can be low because its atoms are heavy, so these shares needn't show which atom is held most loosely.", "A separate calculation of its harmonic spectrum, by frozen waves, found no imaginary mode at its own wavevectors."]}, "run_times": {"this_property": ["Drawing of randomly displaced supercells: 1 s on 4 vCPUs (AMD EPYC).", "r²SCAN single point, 22 runs: from 19 s (54 atoms, 6 k-points) to 34 s (54 atoms, 2×2×2 k-mesh) on 4 vCPUs (AMD EPYC), summing to 9.6 min.", "r²SCAN single point, 60 runs: from 10 s (72 atoms, 6 k-points) to 28 s (90 atoms, 2×2×2 k-mesh) on 16 vCPUs, summing to 16 min.", "r²SCAN DFPT permittivity and Born charges with their ground state (18 atoms, 64 k-points, further k-points of its own for the field's response): 11 s on 16 vCPUs (AMD EPYC).", "phono3py and FourPhonon, phonon Boltzmann transport with three-phonon scattering and randomly sampled four-phonon processes, after a fit of force constants to given forces (18 atoms, 405 three-phonon q-points): 3.4 min on 16 vCPUs (AMD EPYC).", "Together these used 6.0 vCPU-hours."]}}